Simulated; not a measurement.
{"formula": "BiMnVO5", "space_group": "P-1", "property": "core-level shift in X-ray photoemission", "of": {"line": "O 1s", "reference": "IrO₂, in space group 136"}, "method": {"name": "r²SCAN without a U or spin–orbit coupling, with a core electron taken out of one atom in a supercell of 64 atoms, and the valence electrons relaxed (ΔSCF). Our own script subtracts the reference crystal's result", "program": "VASP 6.6.1, with our DFT code and pydefect 0.10.1 for a charged supercell's images", "known_error": "Our only tests on magnets were ten lines of Fe, Co, Ni, NiO, Co₃Sn₂S₂, CuBi₂O₄ and VN (to which r²SCAN gives moments), of which divalent Cu's lay 1.5 eV below the measured one, and the others from 0.7 below to 0.4 above, while in ionic oxides without moments most lines were about 1 eV too high."}, "notes": ["The spins were started in the crystal's antiferromagnetic order, but without its U. The reference, IrO₂, is calculated with no moments allowed, so any shift includes what the moments themselves do.", "The hole leaves the supercell charged. The screening part includes a correction of +0.41 eV for its periodic images, with the electrons' permittivity of 4.6 to 5.5 that our DFT code gives in PBEsol+U.", "Counted from the valence band's top, as the known error's measurements of such crystals are too, a shift tells as much of that top as of the atom's charge. Counted from the Fermi level, as most spectra are, the line would lie higher by up to that top's real distance from the conduction band. The top is r²SCAN's, whose error differs between kinds of state, so a small shift between two crystals with unlike tops may be the functional's.", "The sites of O are numbered as the structure lists them, and a value without a site is the mean over its atoms.", "A positive shift is a higher binding energy than the reference's. The initial-state part is from the level's depth in the ground state, and the screening part is positive where the hole is screened less well than in the reference. Satellites, vibrations and surfaces are left out.", "The level's depth is from the crystal's own cell, and the screening part from two runs of the supercell with the same settings, with the hole and without. There the hole's atom is a species of its own, and the others may have softer PAW files.", "The reference was calculated at its measured structure.", "The remaining notes are on the crystal's structure and ground state.", "In our tests on oxides, the gap in r²SCAN with a U missed measured ones by 0.5 eV on average, and was about as often too wide as too narrow.", "r²SCAN+U can choose the wrong magnetic order, or give one to a crystal that really has none."], "structure": {"cell": {"a": 5.371, "b": 6.926, "c": 7.005, "alpha": 109.93, "beta": 107.81, "gamma": 96.54}, "sites": [["Bi", "2i", 0.0987, 0.2582, 0.0351], ["Mn", "2i", 0.3275, 0.868, 0.7252], ["V", "2i", 0.341, 0.3195, 0.6152], ["O", "2i", 0.0916, 0.2828, 0.3714], ["O", "2i", 0.2229, 0.1602, 0.7293], ["O", "2i", 0.2636, 0.9994, 0.0506], ["O", "2i", 0.3818, 0.7438, 0.4253], ["O", "2i", 0.4311, 0.5851, 0.7892]], "relaxed_in": "r²SCAN+U (U = 1.7 eV on Mn and 1 eV on V)", "starting_structure": "a calculated one from the Materials Project"}, "values": {"binding_energy_from_the_valence_band_top_eV": 529.59, "binding_energy_shift_eV": -0.41, "initial_state_part_eV": -1.4, "screening_part_eV": 1.0, "binding_energy_from_the_valence_band_top_by_site_eV": {"O1": 529.67, "O2": 529.62, "O3": 529.44, "O4": 529.61, "O5": 529.62}, "binding_energy_shift_by_site_eV": {"O1": -0.33, "O2": -0.38, "O3": -0.56, "O4": -0.39, "O5": -0.38}, "initial_state_part_by_site_eV": {"O1": -1.34, "O2": -1.38, "O3": -1.6, "O4": -1.36, "O5": -1.34}, "screening_part_by_site_eV": {"O1": 1.01, "O2": 1.01, "O3": 1.04, "O4": 0.97, "O5": 0.96}, "counted_from": "the valence band's top", "reference_counted_from": "the Fermi level"}, "ground_state": {"method": "r²SCAN+U", "program": "our DFT code", "energy_above_hull_meV_per_atom": 0, "magnetic_order": "antiferromagnetic"}, "run_times": {"this_property": ["Our DFT code, PBEsol+U DFPT permittivity and Born charges with their ground state (32 atoms, 48 k-points, further k-points of its own for the field's response, spin-polarised): 2.7 min on 16 vCPUs (AMD EPYC).", "pydefect, image-charge correction: 2 s on 4 vCPUs (AMD EPYC).", "Its runs, timed or not, include those on its reference."]}}